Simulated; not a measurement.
{"material": "amorphous B₀.₆Si₀.₄O₁.₀₃N₀.₄₄ on 4H-SiC", "family": "amorphous insulators on GaN and silicon carbide", "design": {"channel": "4H-SiC", "host": "B", "guest": "Si", "share": 0.4, "nitrogen": 0.3}, "what": "one cell of amorphous B₀.₆Si₀.₄O₁.₀₃N₀.₄₄", "formula": "B31N23O54Si21", "method": "Quenched from the melt with the learned potential PET-MAD, which also gave the vibrations, and relaxed with its cell in r²SCAN (our DFT code). The gap with vibrations is from one snapshot, so its difference from the gap at rest is noisy. A gap is at Γ. It passes over one filled level for every 20 anions, and up to as many empty ones that are spread over fewer than ten atoms. The optical permittivity is from r²SCAN in VASP.", "check_against_measurements": {"summary": "Barriers for holes were compared with 18 photoemission values from three groups, mostly of simple oxides on GaN. A change of insulator within one group's values was 0.63 eV off, against 1.03 eV for predicting no change, but among the metal oxides alone it was hardly better than predicting no change. Barriers for electrons failed the same check (1.6 eV off, no better than no change), and oxynitrides, the interface's own dipole and the other properties are unchecked.", "properties": {"barrier for holes": {"bar": "missed, with an error in a change of 0.63 eV, where 0.5 was allowed and predicting no change gives 1.03", "least_change_taken_as_resolved": "0.65 eV"}}, "failed": {"barrier for electrons": "an error in a change of 1.63 eV, against a bar of 0.50 and 1.60 for predicting no change"}}, "known_limit": "Against 12 measured cases on GaN and SiC, ten of this method's conduction edges were within about 0.8 eV, as often high as low. MgO's was about 3 eV too low, and that of an oxide of Al and Ti 1.5 eV too high. So a change in the barrier for electrons between insulators was no better than predicting none.", "caveats": ["By our own rule, a cell is partly crystallised if its cations' strongest Bragg peak is over half a perfect crystal's. Glassy ones have 0.15 to 0.4 of it, and some lie between.", "The hybrid's gaps of these glasses can miss those of real films by about 2 eV either way. Silica's is 9.9 eV against a measured 8.9 (Afanas'ev and Stesmans, 2000), and MgO's barriers on GaN are 2.3 eV for holes and 0.1 for electrons, against a measured 1.2 and 2.8 (Supardan and colleagues, 2019)."], "quench_ps": 13.8, "partly_crystallised": false, "density_g_cm3": 2.127, "optical_permittivity_zz": 2.513, "gap_ev": {"r2scan": 4.602, "hse06": 5.552, "dielectric_dependent_pbe0": 7.685, "dielectric_dependent_pbe0_with_vibrations": 7.036}, "cations": {"B": {"anions_around": 2.935, "median_bond_angstrom": 1.388}, "Si": {"anions_around": 4.0, "median_bond_angstrom": 1.644}}, "largest_force_left_ev_angstrom": 0.03, "structure_from_learned_potential": {"lattice_angstrom": [[11.885, 0.0, 0.0], [0.0, 11.885, 0.0], [0.0, 0.0, 11.885]], "sites_fractional": [["O", 0.1902, 0.2074, 0.7115], ["Si", 0.8788, 0.6422, 0.2631], ["O", 0.2934, 0.8171, 0.5818], ["B", 0.3769, 0.9146, 0.9079], ["O", 0.1703, 0.1769, 0.1085], ["O", 0.0756, 0.5923, 0.8461], ["O", 0.5595, 0.9876, 0.1055], ["O", 0.6169, 0.04, 0.4212], ["B", 0.4502, 0.5528, 0.926], ["B", 0.6114, 0.2794, 0.0016], ["O", 0.8783, 0.3802, 0.3366], ["O", 0.4076, 0.7979, 0.3976], ["N", 0.5767, 0.5545, 0.9111], ["O", 0.3886, 0.5203, 0.8328], ["Si", 0.5097, 0.9139, 0.6795], ["O", 0.0315, 0.9629, 0.4589], ["B", 0.6126, 0.6603, 0.8644], ["O", 0.7763, 0.3122, 0.1544], ["B", 0.2544, 0.9215, 0.5558], ["B", 0.724, 0.4226, 0.638], ["B", 0.5711, 0.3745, 0.3463], ["Si", 0.1346, 0.0415, 0.42], ["Si", 0.3939, 0.7385, 0.5332], ["Si", 0.5994, 0.4161, 0.8981], ["B", 0.5393, 0.1011, 0.1015], ["B", 0.038, 0.3092, 0.9586], ["N", 0.757, 0.6963, 0.592], ["B", 0.0275, 0.6148, 0.4162], ["Si", 0.285, 0.5585, 0.0984], ["B", 0.5055, 0.7803, 0.0059], ["O", 0.2399, 0.9523, 0.4432], ["N", 0.1371, 0.2608, 0.9261], ["O", 0.6744, 0.5209, 0.6627], ["O", 0.1481, 0.142, 0.5103], ["B", 0.878, 0.2872, 0.622], ["O", 0.8261, 0.5338, 0.1978], ["O", 0.6676, 0.3365, 0.5839], ["O", 0.8602, 0.0164, 0.5477], ["N", 0.669, 0.8876, 0.2812], ["B", 0.8595, 0.8376, 0.0982], ["Si", 0.4317, 0.1976, 0.2821], ["N", 0.1268, 0.5971, 0.4853], ["N", 0.2694, 0.4435, 0.428], ["O", 0.5647, 0.7768, 0.1051], ["B", 0.5649, 0.9924, 0.8636], ["B", 0.7098, 0.1091, 0.9727], ["B", 0.2396, 0.5552, 0.469], ["B", 0.1088, 0.6091, 0.9548], ["O", 0.5441, 0.2767, 0.2924], ["Si", 0.7809, 0.4143, 0.2438], ["O", 0.5249, 0.3545, 0.0039], ["O", 0.8512, 0.5851, 0.7399], ["O", 0.2699, 0.691, 0.1431], ["O", 0.9594, 0.1898, 0.1748], ["O", 0.1687, 0.4244, 0.7832], ["N", 0.6542, 0.9127, 0.6958], ["O", 0.3437, 0.3051, 0.821], ["O", 0.815, 0.1384, 0.0038], ["O", 0.0094, 0.6176, 0.3028], ["O", 0.9561, 0.8637, 0.0403], ["B", 0.7439, 0.6174, 0.6979], ["O", 0.1183, 0.3191, 0.2783], ["Si", 0.641, 0.8856, 0.1427], ["B", 0.9171, 0.9664, 0.4618], ["Si", 0.2457, 0.3823, 0.294], ["O", 0.0309, 0.058, 0.6897], ["N", 0.6719, 0.0284, 0.8783], ["O", 0.5277, 0.2115, 0.5421], ["N", 0.8407, 0.3985, 0.6618], ["B", 0.7261, 0.9716, 0.7742], ["N", 0.8571, 0.7673, 0.1957], ["O", 0.8371, 0.989, 0.7633], ["O", 0.4645, 0.0083, 0.5896], ["O", 0.6984, 0.3266, 0.9336], ["N", 0.2863, 0.4659, 0.1949], ["N", 0.8018, 0.6895, 0.3788], ["O", 0.8572, 0.1954, 0.6907], ["O", 0.2811, 0.9753, 0.8993], ["Si", 0.2095, 0.2987, 0.8082], ["O", 0.1187, 0.0908, 0.2968], ["N", 0.352, 0.6042, 0.5105], ["N", 0.4681, 0.949, 0.8238], ["B", 0.0364, 0.5747, 0.5711], ["B", 0.3572, 0.8424, 0.3146], ["O", 0.6626, 0.4331, 0.3084], ["O", 0.7596, 0.8924, 0.0704], ["B", 0.0949, 0.51, 0.7683], ["O", 0.3193, 0.2654, 0.2976], ["O", 0.663, 0.8554, 0.4733], ["N", 0.9414, 0.3351, 0.999], ["N", 0.5169, 0.4021, 0.454], ["Si", 0.0902, 0.2001, 0.2181], ["B", 0.1453, 0.161, 0.9991], ["B", 0.6435, 0.933, 0.392], ["O", 0.4222, 0.1012, 0.3811], ["Si", 0.8721, 0.244, 0.0809], ["O", 0.8625, 0.9176, 0.3759], ["B", 0.0559, 0.8065, 0.0314], ["B", 0.9063, 0.3261, 0.4259], ["B", 0.1852, 0.9659, 0.9648], ["N", 0.5077, 0.7821, 0.6143], ["N", 0.9416, 0.6181, 0.5048], ["N", 0.614, 0.1632, 0.0307], ["Si", 0.4155, 0.4051, 0.7617], ["B", 0.9038, 0.4964, 0.6941], ["O", 0.0553, 0.6946, 0.0138], ["N", 0.3945, 0.8371, 0.9983], ["B", 0.5694, 0.3187, 0.5321], ["N", 0.1663, 0.8681, 0.0345], ["N", 0.026, 0.5098, 0.6691], ["O", 0.2296, 0.9912, 0.6436], ["Si", 0.2862, 0.8138, 0.0942], ["O", 0.4488, 0.1411, 0.159], ["B", 0.8302, 0.667, 0.4968], ["Si", 0.5079, 0.0906, 0.4869], ["O", 0.1875, 0.5432, 0.0012], ["O", 0.1175, 0.0578, 0.957], ["Si", 0.8981, 0.0674, 0.6689], ["Si", 0.1487, 0.1028, 0.6407], ["O", 0.6837, 0.6848, 0.7815], ["O", 0.4038, 0.5801, 0.0246], ["Si", 0.3947, 0.4609, 0.5005], ["Si", 0.6591, 0.7972, 0.5971], ["Si", 0.7918, 0.8179, 0.3167], ["O", 0.3236, 0.8796, 0.2193], ["N", 0.9287, 0.2704, 0.5154], ["O", 0.5533, 0.7528, 0.9068], ["O", 0.3893, 0.4139, 0.6301], ["O", 0.5453, 0.3702, 0.7814]]}, "structure_after_r2scan": {"lattice_angstrom": [[11.974, -0.359, 0.181], [-0.359, 11.82, -0.299], [0.181, -0.299, 11.665]], "sites_fractional": [["O", 0.224, 0.1972, 0.703], ["Si", 0.8856, 0.6437, 0.2574], ["O", 0.2925, 0.8102, 0.5839], ["B", 0.3757, 0.9147, 0.9128], ["O", 0.1587, 0.1711, 0.0942], ["O", 0.0816, 0.5745, 0.8531], ["O", 0.5842, 0.9922, 0.1072], ["O", 0.6001, 0.0308, 0.416], ["B", 0.4556, 0.5631, 0.9436], ["B", 0.6107, 0.2834, 0.0015], ["O", 0.8862, 0.3892, 0.3496], ["O", 0.3901, 0.8022, 0.3887], ["N", 0.5819, 0.5621, 0.9258], ["O", 0.3955, 0.5426, 0.8443], ["Si", 0.5082, 0.9149, 0.6748], ["O", 0.0373, 0.9529, 0.4571], ["B", 0.6119, 0.6662, 0.8699], ["O", 0.7789, 0.2983, 0.1737], ["B", 0.2484, 0.905, 0.5552], ["B", 0.7272, 0.4319, 0.6427], ["B", 0.5726, 0.3725, 0.3581], ["Si", 0.1403, 0.028, 0.4049], ["Si", 0.3932, 0.7399, 0.5169], ["Si", 0.5963, 0.422, 0.9058], ["B", 0.5472, 0.0989, 0.1035], ["B", 0.0343, 0.2996, 0.961], ["N", 0.7605, 0.7068, 0.5922], ["B", 0.0348, 0.6232, 0.4068], ["Si", 0.2806, 0.5582, 0.1113], ["B", 0.495, 0.7849, 0.0059], ["O", 0.243, 0.929, 0.4294], ["N", 0.1187, 0.2407, 0.9093], ["O", 0.6801, 0.5297, 0.6711], ["O", 0.1719, 0.1315, 0.4942], ["B", 0.8841, 0.304, 0.6229], ["O", 0.8319, 0.5246, 0.2006], ["O", 0.6682, 0.3428, 0.5865], ["O", 0.8691, 0.0311, 0.531], ["N", 0.6746, 0.882, 0.276], ["B", 0.86, 0.8224, 0.0851], ["Si", 0.4283, 0.1938, 0.2828], ["N", 0.1324, 0.5982, 0.4708], ["N", 0.2635, 0.4282, 0.439], ["O", 0.5568, 0.779, 0.1014], ["B", 0.5668, 0.9898, 0.8618], ["B", 0.709, 0.1122, 0.9717], ["B", 0.2408, 0.5481, 0.4624], ["B", 0.1134, 0.593, 0.9641], ["O", 0.5425, 0.2759, 0.2951], ["Si", 0.7877, 0.4097, 0.2589], ["O", 0.5265, 0.3563, 0.015], ["O", 0.8588, 0.6098, 0.7362], ["O", 0.2651, 0.6934, 0.1493], ["O", 0.9538, 0.1711, 0.182], ["O", 0.141, 0.4005, 0.7599], ["N", 0.6521, 0.9203, 0.6887], ["O", 0.3258, 0.332, 0.8418], ["O", 0.8137, 0.1359, 0.0073], ["O", 0.016, 0.6286, 0.2924], ["O", 0.9578, 0.8422, 0.0237], ["B", 0.7494, 0.6335, 0.702], ["O", 0.1162, 0.2984, 0.2872], ["Si", 0.6474, 0.8817, 0.1362], ["B", 0.9243, 0.9699, 0.4486], ["Si", 0.2412, 0.3717, 0.2999], ["O", 0.0302, 0.0887, 0.6784], ["N", 0.6744, 0.0292, 0.8759], ["O", 0.5274, 0.2098, 0.5508], ["N", 0.8426, 0.4139, 0.6629], ["B", 0.7279, 0.9798, 0.7678], ["N", 0.8541, 0.7582, 0.1856], ["O", 0.8383, 0.0013, 0.7499], ["O", 0.4554, 0.0064, 0.5925], ["O", 0.6951, 0.3353, 0.9286], ["N", 0.2683, 0.4703, 0.2109], ["N", 0.8124, 0.6948, 0.3783], ["O", 0.851, 0.2096, 0.6848], ["O", 0.2821, 0.971, 0.9027], ["Si", 0.2022, 0.2943, 0.8021], ["O", 0.1198, 0.0698, 0.2811], ["N", 0.3529, 0.6008, 0.5009], ["N", 0.4677, 0.945, 0.8243], ["B", 0.0422, 0.5855, 0.5627], ["B", 0.317, 0.868, 0.3432], ["O", 0.6716, 0.429, 0.3296], ["O", 0.7644, 0.8763, 0.0594], ["B", 0.0916, 0.5012, 0.7601], ["O", 0.3193, 0.2613, 0.2826], ["O", 0.6865, 0.8646, 0.4669], ["N", 0.9507, 0.3318, 0.0227], ["N", 0.5119, 0.3988, 0.4668], ["Si", 0.0862, 0.1826, 0.2136], ["B", 0.1319, 0.1455, 0.9834], ["B", 0.645, 0.9308, 0.3864], ["O", 0.4109, 0.1055, 0.3884], ["Si", 0.8745, 0.2353, 0.0949], ["O", 0.8756, 0.9253, 0.3539], ["B", 0.0571, 0.7914, 0.0314], ["B", 0.9246, 0.3373, 0.4331], ["B", 0.1825, 0.9549, 0.9645], ["N", 0.5097, 0.7859, 0.5962], ["N", 0.9507, 0.6324, 0.5016], ["N", 0.6136, 0.1682, 0.0279], ["Si", 0.408, 0.4214, 0.7743], ["B", 0.9072, 0.5179, 0.6914], ["O", 0.0597, 0.6768, 0.0274], ["N", 0.3905, 0.8443, 0.0065], ["B", 0.5671, 0.3206, 0.5419], ["N", 0.1641, 0.8612, 0.0383], ["N", 0.0294, 0.5272, 0.663], ["O", 0.208, 0.9785, 0.6331], ["Si", 0.2806, 0.819, 0.1075], ["O", 0.4514, 0.1242, 0.1624], ["B", 0.8397, 0.6772, 0.497], ["Si", 0.4991, 0.0887, 0.4887], ["O", 0.1921, 0.5317, 0.0058], ["O", 0.1105, 0.0368, 0.9443], ["Si", 0.8983, 0.0857, 0.6583], ["Si", 0.1552, 0.1029, 0.6289], ["O", 0.6892, 0.6979, 0.7917], ["O", 0.4071, 0.5751, 0.0472], ["Si", 0.3886, 0.4576, 0.5083], ["Si", 0.6624, 0.803, 0.588], ["Si", 0.7933, 0.8168, 0.3122], ["O", 0.2996, 0.8913, 0.234], ["N", 0.9526, 0.2872, 0.5223], ["O", 0.5349, 0.7489, 0.9015], ["O", 0.377, 0.4253, 0.6429], ["O", 0.5324, 0.3784, 0.7887]]}, "run_times": ["r²SCAN and HSE06 on the channel's crystal in our DFT code (8 atoms): 8 s on 16 vCPUs (Intel Xeon).", "melt, quench and vibrations of the glass with PET-MAD, 6 runs (129 atoms): 2,618 to 5,615 s each on 4 vCPUs (AMD EPYC).", "r²SCAN relaxation of the glass in our DFT code, 6 runs (129 atoms): 189 to 441 s each on 16 vCPUs (AMD EPYC, Intel Xeon).", "levels of the glass in our DFT code, once with HSE06 and twice with dielectric-dependent PBE0, 6 runs (129 atoms): 208 to 407 s each on 16 vCPUs (AMD EPYC).", "melt and quench of the insulator on the channel with PET-MAD, 10 runs (302 atoms): 709 to 1,896 s each on 16 vCPUs (AMD EPYC, Intel Xeon).", "r²SCAN relaxation of the stack in our DFT code, 10 runs (398 atoms): 198 to 577 s each on 16 vCPUs (AMD EPYC, Intel Xeon)."]}